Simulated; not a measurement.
{"formula": "BaPd2SnAs", "space_group": "I4/mmm", "property": "Mössbauer parameters", "of": {"nucleus": "119Sn"}, "method": {"name": "r²SCAN", "program": "dft", "known_error": "In our tests its isomer shifts missed 27 measured ones by 0.12 mm/s on average, and its splittings were typically a quarter off, and too large for tin(II)."}, "notes": ["The parameters are for atoms at rest. Velocities are for the γ ray of 23.87 keV. The splitting has the sign of eQVzz, for the excited level's tabulated quadrupole moment Q of −132 mb (Stone, IAEA, INDC(NDS)-0833, 2021).", "The isomer shift is against CaSnO₃ or SnO₂, from the density at the nucleus by a straight line that is fitted to the measured shifts of 27 sites. How well it ranks similar crystals hasn't been tested.", "Spin–orbit coupling is left out, which can move the gradients at and beside Sn. In our tests it moved some heavy elements' by next to nothing, and Bi's in Bi₂Se₃ by over half."], "values": {"sites": {"Sn": {"isomer_shift_mm_per_s": 1.92, "quadrupole_splitting_mm_per_s": 1.26, "Vzz_1e21_V_per_m2": -15.2, "asymmetry": 0, "Vzz_axis": "along c"}}}, "structure": {"cell": {"a": 4.505, "c": 22.249}, "sites": [["Ba", "4e", 0, 0, 0.1144], ["Pd", "4c", 0, 0.5, 0], ["Pd", "4e", 0, 0, 0.319], ["Sn", "4d", 0, 0.5, 0.25], ["As", "4e", 0, 0, 0.4371]], "relaxed_in": "r²SCAN", "starting_structure": "a calculated one, made by putting other elements into a structure from the Materials Project or the Crystallography Open Database and relaxing it with the learned potential PET-OMat"}, "ground_state": {"method": "r²SCAN", "program": "dft", "energy_above_hull_meV_per_atom": 25, "magnetic_order": "none"}, "notes_on_the_results": {"notes": ["By Löwdin's projections, Sn's valence shell holds 1.39 s and 2.67 p electrons, of which the p orbital along the axis of Vzz holds 1.04 electrons, and the two across it 0.82 each on average. These counts move charge from anions to cations, so they compare only between sites with like neighbours, and to about 0.03 electron. In our tests such counts followed large changes of a gradient, but not always those of about 10%. In a few test crystals an s electron was worth about +3.6 mm/s of shift, and a p electron −0.4."]}, "run_times": {"this_property": ["r²SCAN single point with electric field gradients (10 atoms, 1,944 k-points): 17 s on 16 vCPUs (AMD EPYC).", "r²SCAN single point with electric field gradients (10 atoms, 800 k-points): 58 s on 4 vCPUs (Intel Xeon).", "r²SCAN single point (10 atoms, 512 k-points): 69 s on 4 vCPUs (Intel Xeon).", "Together these used 13 vCPU-minutes."]}}